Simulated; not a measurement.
{"title": "Later ligand exchange, on hydroxylated β-Ga₂O₃(010), with 5.8 terminal OH and 5.8 bridging OH per nm²: first ZnEt₂ binds at O–H and loses Et as C₂H₆; and in this step the grafted group loses Et as C₂H₆ to another O–H", "sort": "later ligand exchange", "process": "Steps of this sort occur in a precursor's half-cycle of atomic layer deposition. These molecules and this surface are one of many combinations that were calculated for comparison, and need not be a working process.", "equation": "O–H* + O–ZnEt* → (O)₂Zn* + C₂H₆", "notation": "A star marks what is bound to the surface. The atoms before a grafted atom count the surface's hydrogens that its ligands have taken, and it may be bonded to more. Et is ethyl.", "surface": "hydroxylated β-Ga₂O₃(010), with 5.8 terminal OH and 5.8 bridging OH per nm², carrying the product of O–H* + ZnEt₂ → O–ZnEt* + C₂H₆. Its Zn atom is bonded to one O and two OH of the face's own", "molecules": ["ZnEt₂, diethylzinc (DEZ)", "C₂H₆, ethane"], "series": [{"series": "on several surfaces: first ZnEt₂ binds at X–H and loses Et as C₂H₆; and in this step the grafted group loses Et as C₂H₆ to another X–H", "what_changes": "the surface", "here": "hydroxylated β-Ga₂O₃(010), with 5.8 terminal OH and 5.8 bridging OH per nm²"}, {"series": "on hydroxylated β-Ga₂O₃(010), with 5.8 terminal OH and 5.8 bridging OH per nm²: ZnEt₂ loses one Et after another, the first as it arrives from the gas", "what_changes": "the number of ligands already lost", "here": 1}], "method": {"slab": "The slab was cut from the bulk crystal, with 6 planes, of which the lowest 2 are held. Water was split on it, at places that were sought with the learned potential PET-MAD and ranked in r²SCAN+rVV10. Its back has the same ending, which is held too. The cell has r²SCAN+rVV10's own lattice constants. For this record DFT relaxed all but the 64 held atoms of the slab's 175 (Ga₄₈ZnC₂H₃₆O₈₈), in a periodic cell of 11.59 by 12.21 Å at 104° (1.37 nm²) that is 27.5 Å high.", "dft": "Plane-wave PAW DFT in our DFT code, with a cutoff of 540 eV (around which the plane waves fade out), the Γ point alone, Gaussian smearing of 0.01 eV and a dipole correction. Each gas is one molecule in a box, at the same cutoff. Structures were converged on r²SCAN+rVV10's own forces, to 0.03 eV/Å unless a doubt says otherwise, by our optimiser, in which a learned potential only chooses the next point. Each energy is then a single point with a search for lower electronic states, magnetic ones included. The values in HSE06-D3(BJ), rev-vdW-DF2, RPBE and ωB97M-V are such single points on r²SCAN+rVV10's structures, and not those methods' own minima or saddles. RPBE has no dispersion term, so can put a state that dispersion binds, as it does a large adsorbed molecule, far too high.", "search": "Paths were searched with the potential PET-MAD (PET-MAD-S 1.6, learned from r²SCAN without spin), with D3(BJ) added. From 9 choices of reacting atoms it relaxed 212 poses with the bonds half made, tried to climb from 32 of them to saddles, and drove the bonds from 20 other starts, and found 48 paths, repeats included. The choices were of these sorts: at an OH bonded to one Ga and one Zn, with that group's own hydrogen; at an OH bonded to two Ga, with that group's own hydrogen; at an OH bonded to one Ga, with that group's own hydrogen; at an OH bonded to one Ga, with the proton of a neighbour, an OH bonded to two Ga; at an OH bonded to one Ga and one Zn, with the proton of a neighbour, an OH bonded to two Ga; at an OH bonded to one Ga and one Zn, with the proton of a neighbour, an OH bonded to one Ga and one Zn; at an OH bonded to two Ga, with the proton of a neighbour, an OH bonded to one Ga. A second learned potential made 177 further searches for saddles. 9 of the lowest paths were then tried in DFT. The record gives one that runs downhill from the gas if there is one, and otherwise the lowest, preferring those without side reactions. Each saddle has a negative curvature in DFT, and was followed down on both sides. A lower path, or another reaction altogether, may exist.", "zero_point_terms": "They are harmonic, from the vibrations of 17 atoms at and around the reacting bonds, with all the others held. Each is for r²SCAN+rVV10's own states, and needn't suit a method whose value is between others."}, "known_errors": ["This sort of step missed our check against measurements. Against 4 measured apparent activation energies, of silanes with silica's OH and of water with Al–CH₃, with zero-point terms added, r²SCAN+rVV10 was off by 0.27 eV on average (31% of their mean size), and too low in 2. On the same structures the error was 0.26 eV (30%) in HSE06-D3(BJ), 0.28 eV (33%) in rev-vdW-DF2, 0.48 eV (56%) in RPBE. Of 5 differences over 0.3 eV between those cases, r²SCAN+rVV10 had the right sign in 3, and was off by 0.45 eV (55%) on average. One reference was measured in supercritical CO₂, and one is our slope through two measured rates. No barrier of a metal precursor, or on a nitride, was checked. As a rough test of energies, one molecule's ligand exchanges in r²SCAN+rVV10 released this share of a whole cycle's measured heat, which includes the film's condensation: 72% for Al₂O₃.", "In 97 random steps of this kind, searched with one potential, a second search with twice the tries found a path more than 0.1 eV lower, or one with no barrier, in 16, where barriers averaged 0.9 eV. Three slower ones hadn't ended, and neither search can find a mechanism that wasn't among its routes.", "On our structures, mostly of non-metals, VASP's single points repeated 133 of r²SCAN+rVV10's barriers to 0.008 eV on average (1% of their mean size), and 159 reaction energies to 0.012 eV (1%). A finer k-mesh moved such values by under 0.01 eV on average (under 1%), and by 0.17 eV at most.", "Energies are electronic ones, extrapolated to no smearing, with no zero-point, thermal or entropy terms and no spin–orbit coupling. They hold for this slab and coverage, and the slab's size wasn't varied for this case."], "doubts": ["Some of these results are doubtful; see the notes after them."], "reacting_bonds": {"site_and_mechanism": "at an OH bonded to two Ga, with that group's own hydrogen", "bonds_to_form": ["H148–C170", "Zn168–O137"], "bonds_to_break": ["O137–H148", "Zn168–C170"]}, "outcome": "One saddle was found on the path.", "values": [{"quantity": "barrier", "definition": "The energy of the saddle less that of the surface before the step. The path itself starts 0.78 eV above the latter, and no barrier between those two was calculated.", "eV": {"r²SCAN+rVV10": 1.25, "HSE06-D3(BJ)": 1.32, "rev-vdW-DF2": 1.29, "RPBE": 1.51, "ωB97M-V": 1.43}, "agreement": "The slab's 4 methods with dispersion span 0.18 eV, or 14% of r²SCAN+rVV10's value.", "zero_point_term_to_add_eV": {"r²SCAN+rVV10": -0.12}}, {"quantity": "reverse barrier", "definition": "The energy of the saddle less that of the path's end.", "eV": {"r²SCAN+rVV10": 1.66, "HSE06-D3(BJ)": 1.67, "rev-vdW-DF2": 1.59, "RPBE": 1.76, "ωB97M-V": 1.79}, "agreement": "The slab's 4 methods with dispersion span 0.20 eV, or 12% of r²SCAN+rVV10's value.", "zero_point_term_to_add_eV": {"r²SCAN+rVV10": -0.13}}, {"quantity": "reaction energy", "definition": "The energy of the products apart less that of the surface before the step. It's negative where the step releases energy. The surface after was relaxed from this path's end, and may not be in its lowest form.", "eV": {"r²SCAN+rVV10": -0.04, "HSE06-D3(BJ)": -0.01, "rev-vdW-DF2": -0.03, "RPBE": -0.5, "ωB97M-V": 0.02}, "agreement": "The slab's 4 methods with dispersion lie on both sides of zero, and span 0.06 eV. RPBE, without dispersion, has the same sign as r²SCAN+rVV10.", "zero_point_term_to_add_eV": {"r²SCAN+rVV10": -0.02}}, {"quantity": "reaction energy before anything leaves", "definition": "The energy of the path's end less that of the surface before the step.", "eV": {"r²SCAN+rVV10": -0.41, "HSE06-D3(BJ)": -0.36, "rev-vdW-DF2": -0.3, "RPBE": -0.24, "ωB97M-V": -0.37}, "agreement": "The slab's 4 methods with dispersion agree on the sign, and span 0.11 eV, or 27% of r²SCAN+rVV10's value. RPBE, without dispersion, has the same sign as r²SCAN+rVV10.", "zero_point_term_to_add_eV": {"r²SCAN+rVV10": 0.01}}, {"quantity": "desorption energy of what leaves", "definition": "The energy of the products apart less that of the path's end. It includes the surface's relaxation afterwards, and no barrier to it was searched for.", "eV": {"r²SCAN+rVV10": 0.37, "HSE06-D3(BJ)": 0.35, "rev-vdW-DF2": 0.27, "RPBE": -0.25, "ωB97M-V": 0.39}, "agreement": "The slab's 4 methods with dispersion agree on the sign, and span 0.12 eV, or 32% of r²SCAN+rVV10's value. RPBE, without dispersion, has the opposite sign to r²SCAN+rVV10.", "zero_point_term_to_add_eV": {"r²SCAN+rVV10": -0.03}}], "rate_constants": {"about": "log₁₀ of rates in s⁻¹ over one saddle at one site, by harmonic transition-state theory. Each takes its method's energies, and r²SCAN+rVV10's quantum vibrations of the atoms that the zero-point terms cover, with those under 50 cm⁻¹ raised to that. The spread is that of the methods with dispersion. It isn't the whole error, since tunnelling, other paths, anharmonic motion and the other atoms' entropy are left out. None is given where a barrier is too low for the theory, or from a molecule that the method binds by under 3kT. They haven't been checked against measurements, and aren't rates of growth or etching.", "tables": [{"of": "From the surface before the step over the saddle.", "rates": [{"celsius": 100, "log10_per_second": {"r²SCAN+rVV10": -2.9, "HSE06-D3(BJ)": -3.9, "rev-vdW-DF2": -3.6, "RPBE": -6.5, "ωB97M-V": -5.3}, "spread_in_decades": 2.4}, {"celsius": 200, "log10_per_second": {"r²SCAN+rVV10": 0.3, "HSE06-D3(BJ)": -0.4, "rev-vdW-DF2": -0.2, "RPBE": -2.5, "ωB97M-V": -1.6}, "spread_in_decades": 1.9}, {"celsius": 300, "log10_per_second": {"r²SCAN+rVV10": 2.4, "HSE06-D3(BJ)": 1.8, "rev-vdW-DF2": 2.0, "RPBE": 0.0, "ωB97M-V": 0.8}, "spread_in_decades": 1.6}, {"celsius": 400, "log10_per_second": {"r²SCAN+rVV10": 3.9, "HSE06-D3(BJ)": 3.4, "rev-vdW-DF2": 3.5, "RPBE": 1.9, "ωB97M-V": 2.5}, "spread_in_decades": 1.4}]}, {"of": "Backwards from the path's end over the saddle. The molecule can desorb instead, so this doesn't rank gases by how readily they react.", "rates": [{"celsius": 100, "log10_per_second": {"r²SCAN+rVV10": -8.9, "HSE06-D3(BJ)": -9.2, "rev-vdW-DF2": -8.1, "RPBE": null, "ωB97M-V": -10.8}, "spread_in_decades": 2.7}, {"celsius": 200, "log10_per_second": {"r²SCAN+rVV10": -4.6, "HSE06-D3(BJ)": -4.8, "rev-vdW-DF2": -3.9, "RPBE": null, "ωB97M-V": -6.1}, "spread_in_decades": 2.2}, {"celsius": 300, "log10_per_second": {"r²SCAN+rVV10": -1.8, "HSE06-D3(BJ)": -1.9, "rev-vdW-DF2": -1.2, "RPBE": null, "ωB97M-V": -3.0}, "spread_in_decades": 1.8}, {"celsius": 400, "log10_per_second": {"r²SCAN+rVV10": 0.2, "HSE06-D3(BJ)": 0.1, "rev-vdW-DF2": 0.7, "RPBE": null, "ωB97M-V": -0.8}, "spread_in_decades": 1.5}]}]}, "notes": ["A separate search over sites and conformers found no product of this equation alone that lies more than 0.05 eV below this path's."], "states": {"about": "All of these are r²SCAN+rVV10's, unless a key names another method. An atom's number is its place in the cell, and a bonded neighbour is any atom within about 1.3 times the sum of the covalent radii, which at a saddle can be a mere contact. Energies count from the surface before the step, with any arriving gas far away. An imaginary wavenumber is from DFT's curvature along a direction that the optimiser's model gave, so its size is a lower limit. Stiff vibrations are the harmonic ones above 1300 cm⁻¹, of the atoms around the reacting bonds alone. A slab's gap and edges are those of the whole thin slab at its k-points, surface states and underside included, so they aren't the material's own. Where a molecule has no bound empty level, its LUMO is a state of its box. The dipole is the whole cell's, and is positive where its positive end is on top.", "in_order": [{"state": "the surface before the step", "is": "a minimum", "energy_eV": 0.0, "lengths_Å": {"H148–C170": 4.59, "Zn168–O137": 3.39, "O137–H148": 0.98, "Zn168–C170": 1.95}, "bonded_neighbours_Å": {"O137": "H148 0.98, Ga116 1.86, Ga125 1.95", "H148": "O137 0.98", "Zn168": "C170 1.95, O135 1.95, O152 2.09, O154 2.16", "C170": "H174 1.09, H175 1.10, C169 1.53, Zn168 1.95"}, "bader_charges_e": {"O137": -1.28, "H148": 0.63, "Zn168": 1.1, "C170": -0.28}, "gap_eV": {"r²SCAN+rVV10": 2.34, "HSE06-D3(BJ)": 3.28}, "band_edges_from_the_vacuum_eV": {"r²SCAN+rVV10": {"highest_filled": -5.83, "lowest_empty": -3.48}, "HSE06-D3(BJ)": {"highest_filled": -6.41, "lowest_empty": -3.13}}, "dipole_e_Å": -0.06}, {"state": "the path's start", "is": "a minimum", "energy_eV": 0.78, "lengths_Å": {"H148–C170": 3.11, "Zn168–O137": 2.45, "O137–H148": 0.99, "Zn168–C170": 1.97}}, {"state": "the saddle", "is": "a saddle", "energy_eV": 1.25, "lengths_Å": {"H148–C170": 1.52, "Zn168–O137": 2.39, "O137–H148": 1.16, "Zn168–C170": 2.14}, "angles_deg": {"O137–H148–C170": 174, "Zn168–C170–H148": 59, "H148–O137–Zn168": 51, "C170–Zn168–O137": 72}, "imaginary_wavenumber_per_cm": 890, "bonded_neighbours_Å": {"O137": "H148 1.16, Ga116 1.85, Ga125 1.91", "H148": "O137 1.16, Zn168 1.89", "Zn168": "H148 1.89, O152 2.00, O154 2.00, O135 2.02, C170 2.14", "C170": "H175 1.10, H174 1.10, C169 1.53, Zn168 2.14"}, "bader_charges_e": {"O137": -1.29, "H148": 0.49, "Zn168": 1.28, "C170": -0.37}, "gap_eV": {"r²SCAN+rVV10": 2.4, "HSE06-D3(BJ)": 3.41}, "dipole_e_Å": 0.06}, {"state": "the path's end", "is": "a minimum", "energy_eV": -0.41, "lengths_Å": {"H148–C170": 1.09, "Zn168–O137": 1.98, "O137–H148": 2.47, "Zn168–C170": 3.38}, "bonded_neighbours_Å": {"O137": "Ga116 1.82, Ga125 1.88, Zn168 1.98", "H148": "C170 1.09", "Zn168": "O154 1.91, O152 1.91, O137 1.98, O135 1.99", "C170": "H175 1.09, H148 1.09, H174 1.09, C169 1.52"}, "bader_charges_e": {"O137": -1.31, "H148": -0.01, "Zn168": 1.34, "C170": 0.03}, "gap_eV": {"r²SCAN+rVV10": 3.33, "HSE06-D3(BJ)": 4.58}, "dipole_e_Å": 0.12}, {"state": "the surface after the step", "is": "a minimum", "lengths_Å": {"Zn168–O137": 1.98}, "stiff_vibrations_per_cm": [3791, 3811], "bonded_neighbours_Å": {"O137": "Ga116 1.82, Ga125 1.88, Zn168 1.98", "Zn168": "O152 1.91, O154 1.91, O137 1.98, O135 1.98"}, "bader_charges_e": {"O137": -1.31, "Zn168": 1.34}, "gap_eV": {"r²SCAN+rVV10": 3.34, "HSE06-D3(BJ)": 4.59}, "band_edges_from_the_vacuum_eV": {"r²SCAN+rVV10": {"highest_filled": -6.69, "lowest_empty": -3.34}, "HSE06-D3(BJ)": {"highest_filled": -7.55, "lowest_empty": -2.96}}, "dipole_e_Å": 0.07}, {"state": "the leaving gas", "is": "a molecule of C₂H₆", "lengths_Å": {"H148–C170": 1.09}, "bonded_neighbours_Å": {"H148": "C170 1.09", "C170": "H175 1.09, H174 1.09, H148 1.09, C169 1.52"}, "bader_charges_e": {"H148": -0.02, "C170": 0.06}, "homo_lumo_gap_eV": {"r²SCAN+rVV10": 8.37, "HSE06-D3(BJ)": 8.77}}]}, "structures": {"about": "Positions in Å of the reacting groups and the atoms that hold them, with the vacuum along +z. The slab is periodic in its plane, so two bonded atoms may be printed a cell apart. The minima and saddles are r²SCAN+rVV10's.", "the path's start": "Ga116 2.88 6.99 14.15; Ga125 3.20 3.91 15.51; O135 5.61 5.97 15.70; O137 2.76 5.85 15.66; H148 1.82 5.91 15.95; O152 4.18 3.99 17.09; O154 5.71 7.77 17.42; Zn168 4.42 6.04 17.44; C169 2.27 7.80 18.42; C170 3.02 6.51 18.75; H171 1.83 7.77 17.42; H172 1.44 8.01 19.12; H173 2.93 8.67 18.44; H174 3.45 6.58 19.76; H175 2.32 5.67 18.79", "the saddle": "Ga116 2.84 6.96 14.19; Ga125 3.16 3.95 15.50; O135 5.76 5.97 15.69; O137 2.79 5.82 15.65; H148 2.72 6.14 16.76; O152 4.21 4.01 17.11; O154 5.48 7.72 17.42; Zn168 4.53 5.97 17.29; C169 2.11 7.83 18.34; C170 2.67 6.41 18.25; H171 1.56 8.10 17.44; H172 1.43 7.97 19.18; H173 2.91 8.57 18.44; H174 3.24 6.19 19.17; H175 1.85 5.67 18.30", "the path's end": "Ga116 2.83 6.92 14.20; Ga125 3.06 3.99 15.49; O135 5.84 6.01 15.70; O137 2.86 5.85 15.67; H148 1.91 7.21 17.51; O152 3.81 4.13 17.30; O154 4.85 7.76 17.29; Zn168 4.33 5.94 17.00; C169 1.60 8.85 18.91; C170 1.70 7.37 18.57; H171 0.82 9.34 18.33; H172 1.36 8.99 19.97; H173 2.54 9.38 18.73; H174 2.48 6.87 19.14; H175 0.76 6.85 18.78"}, "notes_on_the_results": {"doubts": ["The path's start lies 0.78 eV above the surface before the step. No path up to it was converged, so a higher saddle may lie there."]}, "run_times": ["search for the lowest product with the learned potential PET-MAD and D3(BJ), 2 runs (175 to 183 atoms): 624 to 1,101 s each on 16 vCPUs (AMD EPYC, Intel Xeon).", "first guesses at the step's saddles with the learned potential PET-MAD and D3(BJ), 2 runs (175 to 183 atoms): 707 to 804 s each on 16 vCPUs (AMD EPYC, Intel Xeon).", "relaxations with a learned potential, and not DFT, 2 runs (167 to 175 atoms): 17 to 56 s each on one shared H100.", "checks of the proposed structures with the learned potential PET-MAD and D3(BJ), 3 runs (175 to 183 atoms): 63 to 179 s each on 8 vCPUs (AMD EPYC).", "r²SCAN+rVV10 relaxation in our DFT code, with the learned potential PET-MAD choosing the steps, 11 runs (167 to 175 atoms): 39 to 325 s each on 16 vCPUs (AMD EPYC, Intel Xeon).", "r²SCAN+rVV10 single point in our DFT code, with a search for lower electronic states, 16 runs (167 to 175 atoms): 55 to 289 s each on 16 vCPUs (AMD EPYC, AMD EPYC 9755, Intel Xeon).", "r²SCAN+rVV10 relaxation of a molecule in our DFT code, with the learned potential PET-MAD choosing the steps, 3 runs (8 to 15 atoms): 28 to 53 s each on 8 vCPUs (AMD EPYC, Intel Xeon).", "r²SCAN+rVV10 single point of a molecule in our DFT code, with a search for lower electronic states, 3 runs (8 to 15 atoms): 21 to 42 s each on 8 vCPUs (AMD EPYC, Intel Xeon).", "search for the step's paths with the learned potential PET-MAD and D3(BJ) (175 atoms): 5,405 s on 16 vCPUs (Intel Xeon).", "searches for saddles and their ends with a learned potential, and not DFT, 3 runs (175 atoms): 32 to 173 s each on one shared H100.", "turning groups about their bonds, with no energies: 3 s on 4 vCPUs (AMD EPYC).", "r²SCAN+rVV10 search for saddles and their ends in our DFT code, with the learned potential PET-MAD choosing the steps (175 atoms): 10,680 s on 16 vCPUs (Intel Xeon).", "rev-vdW-DF2 single point of a molecule in our DFT code, with a search for lower electronic states (8 atoms): 18 s on 8 vCPUs (AMD EPYC).", "RPBE single point of a molecule in our DFT code, with a search for lower electronic states (8 atoms): 8 s on 8 vCPUs (AMD EPYC 9755).", "HSE06-D3(BJ) single point of a molecule in our DFT code, with a search for lower electronic states (8 atoms): 19 s on 8 vCPUs (AMD EPYC).", "ωB97M-V single point of a molecule in our DFT code, with a search for lower electronic states (8 atoms): 49 s on 8 vCPUs (AMD EPYC).", "rev-vdW-DF2 single point in our DFT code, with a search for lower electronic states (175 atoms): 81 s on 16 vCPUs (AMD EPYC).", "RPBE single point in our DFT code, with a search for lower electronic states (175 atoms): 281 s on 16 vCPUs (Intel Xeon).", "HSE06-D3(BJ) single point in our DFT code, with a search for lower electronic states (175 atoms): 18 s on one H100.", "ωB97M-V single point in our DFT code, with a search for lower electronic states (175 atoms): 35 s on one H100.", "rev-vdW-DF2 single points on 3 structures in our DFT code, with a search for lower electronic states (175 atoms): 191 s on 16 vCPUs (AMD EPYC).", "RPBE single points on 3 structures in our DFT code, with a search for lower electronic states (175 atoms): 249 s on 16 vCPUs (Intel Xeon).", "HSE06-D3(BJ) single points on 3 structures in our DFT code, with a search for lower electronic states (175 atoms): 49 s on one H100.", "ωB97M-V single points on 3 structures in our DFT code, with a search for lower electronic states (175 atoms): 102 s on one H100.", "r²SCAN+rVV10 force constants by finite differences in our DFT code, 4 runs (167 to 175 atoms): 1,144 to 3,484 s each on 16 vCPUs (AMD EPYC, Intel Xeon).", "r²SCAN+rVV10 force constants by finite differences in our DFT code (8 atoms): 135 s on 8 vCPUs (AMD EPYC)."]}